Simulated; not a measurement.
{"formula": "CaSnP4O12", "space_group": "C2/c", "property": "vacancy", "of": {"defect": "P vacancy", "charge": 0}, "method": {"name": "r²SCAN supercell, relaxed in a fixed cell", "program": "dft", "known_error": "In 25 pure metals the vacancy's energy was 0.3 eV from the measured one on average and up to 1.1 eV off, and five vacancies other than O's in compounds with a gap were 0.2 to 1.1 eV too low; no alloy or metallic compound was checked, and of magnetic compounds only two oxides, whose O vacancies were 0.3 and 0.9 eV too high."}, "notes": ["Only the neutral defect was calculated, though in a crystal with a gap a charged one may cost less.", "An element's sites are numbered in the order in which the structure lists them.", "The values leave out spin–orbit coupling.", "The remaining notes are on the crystal's structure and ground state.", "The gap in r²SCAN is typically 20 to 30% too narrow, by our tests.", "With spin–orbit coupling a gap in r²SCAN is usually too narrow, so it needn't be nearer the real one than the gap without."], "caution": "The crystal's structure or ground state is in some doubt; see the notes after the results.", "structure": {"cell": {"a": 12.969, "b": 8.772, "c": 11.064, "beta": 120.56}, "sites": [["Ca", "4e", 0, 0.5277, 0.25], ["Sn", "4c", 0.25, 0.25, 0], ["P", "8f", 0.005, 0.231, 0.4782], ["P", "8f", 0.184, 0.0057, 0.68], ["O", "8f", 0.0321, 0.2687, 0.9164], ["O", "8f", 0.0429, 0.3561, 0.4205], ["O", "8f", 0.1022, 0.1425, 0.1523], ["O", "8f", 0.1069, 0.1029, 0.5397], ["O", "8f", 0.2065, 0.4554, 0.8232], ["O", "8f", 0.1998, 0.0846, 0.8061]], "relaxed_in": "r²SCAN", "starting_structure": "a calculated one from the Materials Project"}, "values": {"formation_energy_with_its_atom_put_in_its_element_eV": null, "element_as": null, "change_of_net_moment_muB": null}, "ground_state": {"method": "r²SCAN", "program": "dft", "energy_above_hull_meV_per_atom": 56, "magnetic_order": "none"}, "notes_on_the_results": {"notes": ["Its energy isn't settled. Of the 71 atoms over 5.2 Å away, it moves 18 by more than the 0.5 Å that is allowed. The largest such move is O's 1.31 Å, so the supercell may be too small for it, or the crystal unstable. The crystal itself has a lower form, into which the defect lets it relax. With the atom put back, the supercell of 108 atoms relaxes to 6 meV per atom under the crystal, or 0.69 eV in all. There O has moved furthest, by 0.51 Å, and to within 0.1 Å the space group is C2. In a supercell of 108 atoms that repeats every 11.1 Å, the calculation gave 7.25 eV for the vacancy on P1, against black P (space group Cmce; measured enthalpies usually start from red P or else from white P, which lies higher). The vacancy is set against the supercell relaxed without it, which lies 0.69 eV under the undistorted crystal. The cell's net moment changed by 1.00 μB. A lone vacancy's energy in this crystal may be very different, so nothing here counts as a value. A learned potential (PET-OMat) finds the crystal itself ready to distort, as DFT does, so DFT started from the undistorted crystal. There was no general search for other minima, and one may be lower. 12 further starting structures for DFT had a new bond or two between the vacancy's anions. Those gave no clearly lower form.", "The remaining notes are on the crystal's structure and ground state.", "The crystal's relaxation moved far from the starting structure."]}, "run_times": {"this_property": ["The learned potential PET-OMat, relaxations of a supercell with a vacancy (107 atoms, 2 defect positions): 5.5 min on 16 vCPUs (AMD EPYC).", "r²SCAN relaxation in a fixed cell, 29 runs (4 k-points): from 93 s (107 atoms, spin-polarised, 7 steps) to 4.6 min (107 atoms, spin-polarised, 26 steps) on 16 vCPUs (AMD EPYC), summing to 84 min.", "r²SCAN single point, 31 runs: from 10 s (36 atoms, 36 k-points) to 2.1 min (107 atoms, 12 k-points, spin-polarised) on 16 vCPUs (AMD EPYC), summing to 26 min.", "r²SCAN single point (36 atoms, 12 k-points): 19 s on 4 vCPUs (AMD EPYC).", "Together these used 31 vCPU-hours.", "Its runs, timed or not, include those on the perfect crystal, but not any shared ones behind its element's energy."]}}